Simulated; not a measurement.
{"material": "TaNi₂ on ZnO(10-10)", "family": "contacts to zinc oxide and gallium oxide", "design": {"semiconductor": "ZnO", "face": "(10-10)", "contact": "TaNi2"}, "name": "TaNi₂ on ZnO(10-10)", "semiconductor": "ZnO", "semiconductor_face": "(10-10)", "contact": "TaNi2", "contact_structure": "relaxed from COD 1522278", "contact_space_group": "I4/mmm", "spin": "none, so any magnetic order is left out", "terminating_element": null, "segregated_element": null, "method": "Periodic cells of alternating semiconductor and contact, each with two interfaces and its own orientation of the contact, which takes the strain. The learned potential PET-MAD chose each cell's endings and arrangement. Our DFT code then relaxed all but the semiconductor's middle in r²SCAN (PAW, 480 eV). A barrier joins r²SCAN's Fermi level to the bulk's HSE06 band edges through the electrostatic potential in that middle, with spin–orbit coupling in the valence edge. It and the interface energy are means of the cell's two interfaces. The interface energy is against the bulk semiconductor and the strained contact, whose strain energy is the learned potential's, at the chemical potentials given, which are in the middle of any range that is left free, and against the pure element for any added atoms. That with no reservoir has each cell at the potentials that favour it least, of those that the two crystals allow. A relaxation has settled once its forces are under 0.12 eV/Å and the next step promises under 0.03 eV, or once they are under 0.35 eV/Å and two steps have gained under 0.03 eV.", "check_against_measurements": {"summary": "This method failed its comparison with measurements on such contacts. Against published electron barriers of 28 contacts on ZnO and β-Ga₂O₃, it was 0.57 eV off (root mean square), and 0.28 eV too low on average. The difference between two contacts was 0.75 eV off, which is worse than the 0.25 eV of predicting none, as it makes barriers vary with the metal far more than measured ones do. Compounds and interface energies are unchecked. That comparison came before the search was made to favour stoichiometric faces, and a rerun of most of its cases was still worse than predicting none. The calculated gaps of ZnO and β-Ga₂O₃ are only 2.50 and 4.19 eV, against a measured 3.35 (as quoted in Allen's thesis, University of Canterbury, 2008) and 4.88 (as quoted by Mock et al., Physical Review B 96, 245205, 2017), so hole barriers are probably too low. So these values are this method's, and aren't known to be a real contact's.", "properties": {}}, "notes": ["every interface is clean and at 0 K; the search lets the outer 3 to 4 Å of each crystal mix, which for a reactive metal can take up most or all of the contact, as that may be only 11 Å thick", "the search is short and can miss the lowest arrangement, and the barriers have no image lowering or band bending", "the k-mesh is shifted to leave out the zone's centre, so states at a band's very edge aren't sampled; a negative barrier means that the Fermi level lies in the band, and its size is rough", "VASP supplied the band edges' small steps from the k-mesh to the true extrema, and the spin–orbit shift", "in choosing the cells, any more or less O than a stoichiometric face has was priced at whichever end of the semiconductor's range of chemical potentials favours it least"], "caution": "Some of these results are doubtful; see the notes after them.", "electron_barrier_eV": -0.14, "hole_barrier_eV": 2.64, "hse06_band_gap_eV": 2.5, "interface_energy_J_per_m2": 0.89, "interface_energy_with_no_reservoir_J_per_m2": 1.34, "values_are": "means over the cells", "cells_without_a_result": 0, "barrier_standard_error_eV": 0.19, "barrier_standard_error_is": "from the 0.27 eV by which such a contact's cells usually scatter", "chemical_potentials_against_the_elements_eV": {"Zn": -1.64, "O": -1.64, "Ta": -0.48, "Ni": -0.24}, "cells": [{"contact_face": "(101)", "contact_strains_percent": [5.9, -3.6], "area_angstrom2": 67.7, "formula": "Ni43O74Ta24Zn72", "electron_barrier_eV": -0.09, "hole_barrier_eV": 2.59, "interface_energy_J_per_m2": 0.73, "rough_electron_barriers_at_the_semiconductors_upper_and_lower_faces_from_the_field_in_its_middle_eV": [-0.17, -0.01], "k_mesh": [4, 4, 1], "largest_force_eV_per_angstrom": 0.05, "relaxation_settled": true, "thickest_mixed_layer_angstrom": 1.7, "contact_atoms": 67, "contact_atoms_over_3.6_angstrom_from_the_semiconductors": 33, "structure_from_the_learned_potential": {"lattice_angstrom": [[6.478, 0.0, 0.0], [0.0, 10.451, 0.0], [-3.097, 0.66, 38.82]], "species": ["Ta", "Ta", "Ta", "Ta", "Ta", "Ni", "Ni", "Ni", "Ni", "O", "Ni", "Ni", "Ni", "Ni", "Ni", "Ni", "Ta", "Ta", "Ta", "Zn", "Zn", "Zn", "Zn", "O", "O", "O", "O", "O", "O", "O", "O", "Zn", "Zn", "Zn", "Zn", "Zn", "Zn", "Zn", "O", "O", "Zn", "O", "O", "O", "O", "O", "O", "Zn", "Zn", "Zn", "Zn", "O", "O", "O", "Zn", "O", "Zn", "Zn", "Zn", "Zn", "O", "Zn", "O", "Zn", "O", "Zn", "O", "Zn", "O", "Zn", "O", "Zn", "O", "Zn", "O", "Zn", "O", "Zn", "O", "Zn", "O", "Zn", "O", "Zn", "O", "Zn", "O", "Zn", "O", "Zn", "O", "Zn", "O", "Zn", "O", "Zn", "O", "Zn", "O", "Zn", "O", "Zn", "O", "Zn", "O", "Zn", "O", "Zn", "O", "Zn", "O", "Zn", "O", "Zn", "O", "Zn", "O", "Zn", "O", "Zn", "O", "Zn", "O", "Zn", "Zn", "Zn", "Zn", "O", "O", "O", "O", "Zn", "O", "Zn", "Zn", "O", "Zn", "O", "O", "Zn", "Zn", "Zn", "O", "O", "O", "O", "Zn", "Zn", "Zn", "Zn", "O", "O", "O", "O", "Zn", "Zn", "Zn", "Zn", "O", "Zn", "O", "Ta", "O", "O", "O", "Ni", "Ni", "Ni", "Ta", "Ta", "Ta", "Ta", "Ta", "Ni", "Ni", "Ni", "Ni", "Ni", "Ni", "Ni", "Ni", "Ni", "Ni", "Ta", "Ta", "Ta", "Ta", "Ta", "Ni", "Ni", "Ni", "Ni", "Ni", "Ni", "Ni", "Ni", "Ni", "Ni", "Ta", "Ta", "Ta", "Ta", "Ta", "Ni", "Ni", "Ni", "Ni", "Ni", "Ni", "Ni", "Ni", "Ni", "Ni"], "cartesian_positions_angstrom": [[2.764, 3.116, -16.209], [3.995, 7.382, -16.029], [0.131, 5.238, -15.996], [5.532, 1.278, -15.904], [1.374, 9.429, -15.703], [3.197, 0.674, -15.467], [1.681, 6.94, -15.046], [4.225, 4.998, -15.135], [5.059, 9.49, -14.921], [0.186, 0.174, -14.627], [1.323, 1.908, -14.599], [5.839, 7.316, -14.313], [1.908, 4.387, -14.311], [6.026, 3.483, -14.263], [3.763, 2.67, -14.05], [3.167, 8.557, -13.917], [3.265, 6.166, -13.181], [6.433, 5.508, -12.95], [3.352, 0.428, -13.011], [1.214, 8.247, -12.537], [5.028, 8.494, -12.326], [1.617, 2.826, -12.346], [5.213, 2.647, -12.128], [1.648, 5.879, -11.97], [4.751, 5.649, -11.94], [1.832, 0.755, -11.969], [4.879, 0.517, -11.918], [1.537, 8.442, -10.472], [4.853, 8.451, -10.351], [1.64, 3.214, -10.385], [4.911, 3.138, -10.25], [1.606, 10.382, -10.189], [1.625, 5.138, -10.062], [4.875, 10.399, -10.021], [4.826, 5.076, -9.999], [3.176, 7.843, -9.48], [6.468, 7.809, -9.402], [3.231, 2.536, -9.368], [6.467, 5.822, -9.293], [3.225, 5.858, -9.277], [0.081, 2.554, -9.312], [3.212, 0.58, -9.262], [0.043, 0.597, -9.259], [3.221, 8.426, -7.572], [6.47, 8.43, -7.532], [3.24, 3.227, -7.523], [0.019, 3.231, -7.483], [3.231, 5.206, -7.384], [3.229, 10.399, -7.387], [6.476, 5.206, -7.381], [0.013, 10.404, -7.377], [4.858, 0.616, -6.527], [4.852, 5.851, -6.522], [1.616, 5.853, -6.516], [4.837, 7.832, -6.572], [1.624, 0.621, -6.504], [1.618, 7.831, -6.561], [4.859, 2.596, -6.549], [1.638, 2.597, -6.527], [4.858, -0.007, -4.641], [4.856, 8.464, -4.707], [4.858, 5.222, -4.639], [4.858, 3.241, -4.695], [1.62, -0.011, -4.628], [1.62, 8.463, -4.701], [1.619, 5.225, -4.634], [1.622, 3.247, -4.682], [3.239, 7.846, -3.74], [3.239, 5.866, -3.74], [3.239, 2.62, -3.74], [3.239, 0.64, -3.74], [6.478, 7.846, -3.74], [6.478, 5.866, -3.74], [6.478, 2.62, -3.74], [6.478, 0.64, -3.74], [6.478, 0.008, -1.87], [6.478, 8.479, -1.87], [6.478, 5.233, -1.87], [6.478, 3.253, -1.87], [3.239, 0.008, -1.87], [3.239, 8.479, -1.87], [3.239, 5.233, -1.87], [3.239, 3.253, -1.87], [4.858, 7.846, -0.935], [4.858, 5.866, -0.935], [4.858, 2.62, -0.935], [4.858, 0.64, -0.935], [1.619, 7.846, -0.935], [1.619, 5.866, -0.935], [1.619, 2.62, -0.935], [1.619, 0.64, -0.935], [1.619, 0.008, 0.935], [1.619, 8.479, 0.935], [1.619, 5.233, 0.935], [1.619, 3.253, 0.935], [4.858, 0.008, 0.935], [4.858, 8.479, 0.935], [4.858, 5.233, 0.935], [4.858, 3.253, 0.935], [6.478, 7.846, 1.87], [6.478, 5.866, 1.87], [6.478, 2.62, 1.87], [6.478, 0.64, 1.87], [3.239, 7.846, 1.87], [3.239, 5.866, 1.87], [3.239, 2.62, 1.87], [3.239, 0.64, 1.87], [3.239, 0.008, 3.74], [3.239, 8.479, 3.74], [3.239, 5.233, 3.74], [3.239, 3.253, 3.74], [6.478, 0.008, 3.74], [6.478, 8.479, 3.74], [6.478, 5.233, 3.74], [6.478, 3.253, 3.74], [1.62, 7.844, 4.639], [1.624, 5.867, 4.677], [1.62, 2.603, 4.627], [1.616, 0.626, 4.695], [4.857, 7.836, 4.638], [4.86, 5.856, 4.69], [4.859, 2.619, 4.658], [4.851, 0.638, 4.686], [1.672, 5.211, 6.508], [4.883, 5.194, 6.526], [4.793, 10.444, 6.526], [1.583, 10.436, 6.542], [1.645, 3.236, 6.516], [1.617, 8.456, 6.54], [4.845, 8.461, 6.537], [4.881, 3.213, 6.576], [6.467, 7.814, 7.387], [0.043, 5.84, 7.447], [3.234, 7.818, 7.413], [0.062, 2.562, 7.419], [6.418, 0.594, 7.473], [3.227, 2.56, 7.429], [3.275, 5.844, 7.496], [3.191, 0.584, 7.53], [0.137, 5.109, 9.235], [6.303, 10.432, 9.321], [3.355, 5.164, 9.329], [6.468, 8.444, 9.322], [3.233, 3.204, 9.326], [3.208, 8.439, 9.36], [0.176, 3.161, 9.358], [3.077, 10.435, 9.417], [4.942, 2.585, 9.864], [4.853, 7.736, 10.08], [1.572, 7.672, 10.062], [5.022, 5.767, 10.217], [4.707, 0.71, 10.29], [1.409, 0.563, 10.259], [1.709, 5.765, 10.283], [1.747, 2.492, 10.547], [1.83, 4.553, 11.902], [5.76, 5.795, 12.038], [4.215, 1.231, 12.166], [5.02, 7.762, 12.153], [0.847, 0.377, 12.17], [2.542, 9.609, 12.353], [3.173, 7.886, 12.797], [1.128, 7.514, 12.927], [5.376, 3.063, 12.908], [3.195, 5.767, 12.941], [2.289, 2.443, 13.14], [0.179, 4.394, 13.635], [5.297, 0.02, 13.869], [5.992, 8.188, 14.006], [4.124, 4.196, 14.021], [0.133, 1.995, 14.226], [2.775, 0.032, 14.238], [1.652, 6.097, 14.407], [3.337, 7.972, 15.187], [5.602, 6.04, 15.185], [1.904, 3.668, 15.299], [4.157, 1.868, 15.237], [0.6, 10.028, 15.398], [5.857, 3.665, 16.049], [4.636, 9.886, 16.106], [1.985, 1.426, 16.346], [0.85, 7.701, 16.192], [3.358, 5.617, 16.234], [0.935, 5.38, 17.132], [3.566, 3.318, 17.144], [2.357, 9.527, 17.111], [4.916, 7.517, 17.081], [6.089, 1.272, 17.082], [2.508, 7.195, 18.084], [5.06, 5.146, 18.123], [3.812, 0.924, 18.106], [6.413, 9.359, 17.972], [1.136, 3.07, 18.064], [4.068, 9.022, 18.981], [0.072, 7.03, 19.032], [5.308, 2.757, 19.059], [1.439, 0.691, 18.945], [2.681, 4.884, 19.011], [0.33, 4.647, 19.929], [2.932, 2.5, 19.94], [1.65, 8.796, 19.927], [4.186, 6.741, 19.99], [5.57, 0.385, 19.973], [1.801, 6.491, 20.936], [4.412, 4.391, 20.816], [3.233, 0.143, 20.904], [5.631, 8.566, 21.032], [0.639, 2.239, 20.864], [3.285, 8.325, 21.987], [5.898, 6.174, 21.836], [4.718, 1.987, 21.68], [0.896, 10.332, 21.677], [2.078, 4.135, 21.764]]}, "structure_relaxed_in_r2scan": {"lattice_angstrom": [[6.478, 0.0, 0.0], [0.0, 10.451, 0.0], [-3.104, 0.655, 38.872]], "species": ["Ta", "Ta", "Ta", "Ta", "Ta", "Ni", "Ni", "Ni", "Ni", "O", "Ni", "Ni", "Ni", "Ni", "Ni", "Ni", "Ta", "Ta", "Ta", "Zn", "Zn", "Zn", "Zn", "O", "O", "O", "O", "O", "O", "O", "O", "Zn", "Zn", "Zn", "Zn", "Zn", "Zn", "Zn", "O", "O", "Zn", "O", "O", "O", "O", "O", "O", "Zn", "Zn", "Zn", "Zn", "O", "O", "O", "Zn", "O", "Zn", "Zn", "Zn", "Zn", "O", "Zn", "O", "Zn", "O", "Zn", "O", "Zn", "O", "Zn", "O", "Zn", "O", "Zn", "O", "Zn", "O", "Zn", "O", "Zn", "O", "Zn", "O", "Zn", "O", "Zn", "O", "Zn", "O", "Zn", "O", "Zn", "O", "Zn", "O", "Zn", "O", "Zn", "O", "Zn", "O", "Zn", "O", "Zn", "O", "Zn", "O", "Zn", "O", "Zn", "O", "Zn", "O", "Zn", "O", "Zn", "O", "Zn", "O", "Zn", "O", "Zn", "O", "Zn", "Zn", "Zn", "Zn", "O", "O", "O", "O", "Zn", "O", "Zn", "Zn", "O", "Zn", "O", "O", "Zn", "Zn", "Zn", "O", "O", "O", "O", "Zn", "Zn", "Zn", "Zn", "O", "O", "O", "O", "Zn", "Zn", "Zn", "Zn", "O", "Zn", "O", "Ta", "O", "O", "O", "Ni", "Ni", "Ni", "Ta", "Ta", "Ta", "Ta", "Ta", "Ni", "Ni", "Ni", "Ni", "Ni", "Ni", "Ni", "Ni", "Ni", "Ni", "Ta", "Ta", "Ta", "Ta", "Ta", "Ni", "Ni", "Ni", "Ni", "Ni", "Ni", "Ni", "Ni", "Ni", "Ni", "Ta", "Ta", "Ta", "Ta", "Ta", "Ni", "Ni", "Ni", "Ni", "Ni", "Ni", "Ni", "Ni", "Ni", "Ni"], "cartesian_positions_angstrom": [[2.794, 3.182, -16.213], [3.984, 7.452, -16.092], [0.145, 5.258, -15.999], [5.536, 1.364, -15.914], [1.388, 9.515, -15.784], [3.219, 0.73, -15.458], [1.688, 7.024, -15.091], [4.284, 5.07, -15.103], [5.15, 9.488, -15.166], [0.217, 0.242, -14.686], [1.345, 1.971, -14.653], [5.785, 7.331, -14.339], [1.943, 4.454, -14.328], [6.069, 3.542, -14.079], [3.867, 2.702, -14.1], [3.241, 8.664, -13.97], [3.259, 6.283, -13.215], [6.379, 5.588, -12.939], [3.352, 0.511, -13.009], [1.202, 8.336, -12.734], [5.078, 8.566, -12.351], [1.474, 2.847, -12.385], [5.182, 2.624, -12.087], [1.643, 5.904, -12.02], [4.703, 5.766, -11.917], [1.833, 0.821, -11.962], [4.882, 0.474, -11.903], [1.559, 8.466, -10.446], [4.859, 8.478, -10.341], [1.628, 3.257, -10.391], [4.884, 3.163, -10.22], [1.599, 10.392, -10.225], [1.629, 5.192, -10.136], [4.865, 10.419, -10.008], [4.809, 5.112, -10.045], [3.182, 7.871, -9.499], [6.483, 7.832, -9.438], [3.196, 2.562, -9.385], [6.463, 5.84, -9.31], [3.213, 5.881, -9.273], [0.077, 2.595, -9.329], [3.196, 0.61, -9.249], [0.045, 0.635, -9.256], [3.225, 8.442, -7.551], [6.472, 8.443, -7.525], [3.229, 3.241, -7.508], [0.017, 3.248, -7.472], [3.224, 5.221, -7.41], [3.223, 10.413, -7.402], [6.475, 5.227, -7.422], [0.015, 10.416, -7.404], [4.858, 0.627, -6.525], [4.852, 5.858, -6.523], [1.609, 5.862, -6.513], [4.842, 7.84, -6.584], [1.619, 0.631, -6.494], [1.618, 7.84, -6.574], [4.854, 2.607, -6.564], [1.631, 2.606, -6.531], [4.858, -0.004, -4.657], [4.856, 8.466, -4.696], [4.859, 5.225, -4.657], [4.857, 3.243, -4.687], [1.619, -0.012, -4.639], [1.62, 8.463, -4.69], [1.619, 5.229, -4.65], [1.621, 3.251, -4.668], [3.239, 7.846, -3.74], [3.239, 5.866, -3.74], [3.239, 2.62, -3.74], [3.239, 0.64, -3.74], [6.478, 7.846, -3.74], [6.478, 5.866, -3.74], [6.478, 2.62, -3.74], [6.478, 0.64, -3.74], [6.478, 0.008, -1.87], [6.478, 8.479, -1.87], [6.478, 5.233, -1.87], [6.478, 3.253, -1.87], [3.239, 0.008, -1.87], [3.239, 8.479, -1.87], [3.239, 5.233, -1.87], [3.239, 3.253, -1.87], [4.858, 7.846, -0.935], [4.858, 5.866, -0.935], [4.858, 2.62, -0.935], [4.858, 0.64, -0.935], [1.619, 7.846, -0.935], [1.619, 5.866, -0.935], [1.619, 2.62, -0.935], [1.619, 0.64, -0.935], [1.619, 0.008, 0.935], [1.619, 8.479, 0.935], [1.619, 5.233, 0.935], [1.619, 3.253, 0.935], [4.858, 0.008, 0.935], [4.858, 8.479, 0.935], [4.858, 5.233, 0.935], [4.858, 3.253, 0.935], [6.478, 7.846, 1.87], [6.478, 5.866, 1.87], [6.478, 2.62, 1.87], [6.478, 0.64, 1.87], [3.239, 7.846, 1.87], [3.239, 5.866, 1.87], [3.239, 2.62, 1.87], [3.239, 0.64, 1.87], [3.239, 0.008, 3.74], [3.239, 8.479, 3.74], [3.239, 5.233, 3.74], [3.239, 3.253, 3.74], [6.478, 0.008, 3.74], [6.478, 8.479, 3.74], [6.478, 5.233, 3.74], [6.478, 3.253, 3.74], [1.62, 7.845, 4.66], [1.624, 5.868, 4.659], [1.619, 2.604, 4.646], [1.617, 0.626, 4.683], [4.858, 7.84, 4.668], [4.86, 5.86, 4.672], [4.861, 2.618, 4.676], [4.852, 0.636, 4.676], [1.675, 5.218, 6.512], [4.888, 5.202, 6.529], [4.81, 10.445, 6.54], [1.592, 10.439, 6.553], [1.643, 3.239, 6.511], [1.627, 8.46, 6.539], [4.865, 8.461, 6.549], [4.895, 3.219, 6.565], [6.49, 7.823, 7.45], [0.046, 5.848, 7.426], [3.241, 7.83, 7.458], [0.069, 2.572, 7.464], [6.432, 0.6, 7.471], [3.234, 2.568, 7.438], [3.279, 5.854, 7.468], [3.202, 0.591, 7.514], [0.148, 5.129, 9.239], [6.327, 10.443, 9.345], [3.337, 5.181, 9.329], [6.516, 8.451, 9.358], [3.25, 3.218, 9.297], [3.232, 8.46, 9.364], [0.176, 3.174, 9.371], [3.106, 10.449, 9.428], [4.94, 2.625, 9.934], [4.878, 7.77, 10.125], [1.621, 7.721, 10.229], [5.012, 5.789, 10.181], [4.733, 0.731, 10.295], [1.438, 0.581, 10.257], [1.709, 5.782, 10.246], [1.796, 2.512, 10.586], [1.758, 4.583, 11.904], [5.697, 5.733, 12.013], [4.257, 1.195, 12.212], [5.046, 7.767, 12.168], [0.869, 0.434, 12.172], [2.597, 9.653, 12.417], [3.182, 7.891, 12.797], [1.174, 7.533, 12.771], [5.329, 3.063, 12.967], [3.202, 5.756, 12.876], [2.24, 2.462, 13.135], [0.14, 4.44, 13.672], [5.212, -0.049, 13.977], [6.108, 8.134, 13.948], [4.075, 4.248, 14.026], [0.058, 1.986, 14.208], [2.706, 0.132, 14.242], [1.634, 6.149, 14.366], [3.258, 8.063, 15.173], [5.529, 6.09, 15.208], [1.883, 3.708, 15.283], [4.116, 1.899, 15.285], [0.577, 10.033, 15.409], [5.845, 3.664, 16.063], [4.564, 9.952, 16.227], [1.915, 1.489, 16.345], [0.816, 7.733, 16.247], [3.302, 5.694, 16.216], [0.915, 5.396, 17.105], [3.535, 3.39, 17.154], [2.287, 9.62, 17.153], [4.882, 7.585, 17.081], [6.056, 1.317, 17.123], [2.53, 7.236, 18.071], [5.015, 5.226, 18.097], [3.741, 1.03, 18.113], [6.361, 9.4, 18.034], [1.135, 3.104, 18.113], [4.012, 9.117, 19.001], [0.098, 7.057, 18.978], [5.288, 2.832, 19.065], [1.375, 0.753, 19.002], [2.64, 4.948, 19.045], [0.287, 4.716, 19.935], [2.903, 2.57, 19.98], [1.632, 8.844, 19.947], [4.176, 6.791, 20.0], [5.495, 0.447, 20.007], [1.789, 6.547, 20.96], [4.377, 4.446, 20.884], [3.155, 0.225, 21.028], [5.669, 8.579, 20.949], [0.616, 2.302, 20.892], [3.33, 8.351, 21.979], [5.882, 6.214, 21.915], [4.709, 2.084, 21.688], [0.785, 10.397, 21.673], [2.027, 4.222, 21.767]]}}, {"contact_face": "(101)", "contact_strains_percent": [5.2, -3.0], "area_angstrom2": 67.7, "formula": "Ni40O69Ta23Zn68", "electron_barrier_eV": -0.19, "hole_barrier_eV": 2.69, "interface_energy_J_per_m2": 1.05, "rough_electron_barriers_at_the_semiconductors_upper_and_lower_faces_from_the_field_in_its_middle_eV": [-0.33, -0.05], "k_mesh": [4, 2, 1], "largest_force_eV_per_angstrom": 0.05, "relaxation_settled": true, "thickest_mixed_layer_angstrom": 1.7, "contact_atoms": 63, "contact_atoms_over_3.6_angstrom_from_the_semiconductors": 32, "structure_from_the_learned_potential": {"lattice_angstrom": [[3.239, 5.226, 0.0], [-9.716, 5.226, 0.0], [-2.1, -2.18, 37.086]], "species": ["Ta", "Ta", "Ta", "Ta", "Ta", "Ni", "Ni", "Ni", "Ni", "Ni", "Ni", "Ni", "Ni", "Ni", "Ni", "Zn", "Ta", "Ta", "Ta", "Ta", "O", "O", "Zn", "O", "Zn", "O", "O", "Zn", "O", "Zn", "O", "O", "O", "Zn", "Zn", "Zn", "Zn", "O", "Zn", "Zn", "O", "O", "O", "Zn", "O", "O", "O", "Zn", "Zn", "Zn", "Zn", "O", "O", "O", "O", "O", "Zn", "Zn", "Zn", "Zn", "Zn", "O", "Zn", "O", "Zn", "O", "Zn", "O", "Zn", "O", "Zn", "O", "Zn", "O", "Zn", "O", "Zn", "O", "Zn", "O", "Zn", "O", "Zn", "O", "Zn", "O", "Zn", "O", "Zn", "O", "Zn", "O", "Zn", "O", "Zn", "O", "Zn", "O", "Zn", "O", "Zn", "O", "Zn", "O", "Zn", "O", "Zn", "O", "Zn", "O", "Zn", "O", "Zn", "O", "Zn", "O", "Zn", "O", "Zn", "O", "Zn", "O", "Zn", "O", "Zn", "Zn", "Zn", "O", "O", "O", "O", "Zn", "Zn", "O", "Zn", "O", "Zn", "O", "Zn", "O", "Zn", "Zn", "O", "O", "O", "Zn", "Zn", "O", "O", "O", "O", "Ta", "O", "Zn", "Zn", "Ta", "Ta", "Ta", "Zn", "Zn", "Ni", "Ni", "Ni", "Ni", "Ni", "Ni", "Ni", "Ni", "Ni", "Ni", "Ta", "Ta", "Ta", "Ta", "Ta", "Ni", "Ni", "Ni", "Ni", "Ni", "Ni", "Ni", "Ni", "Ni", "Ni", "Ta", "Ta", "Ta", "Ta", "Ta", "Ni", "Ni", "Ni", "Ni", "Ni", "Ni", "Ni", "Ni", "Ni", "Ni"], "cartesian_positions_angstrom": [[-6.228, 9.443, -16.36], [-4.953, 3.234, -16.328], [-0.97, 5.208, -16.344], [-5.533, 6.326, -16.31], [-0.388, 2.098, -16.272], [-7.095, 4.713, -15.404], [-3.022, 6.372, -15.399], [-7.684, 7.562, -15.329], [-2.393, 3.557, -15.244], [1.363, 5.292, -15.319], [-4.577, 4.743, -14.485], [-9.223, 5.818, -14.441], [-5.35, 8.057, -14.461], [-0.873, 7.292, -14.414], [-0.058, 3.394, -14.082], [-3.056, 8.266, -13.81], [-1.82, 1.624, -13.465], [2.316, 3.951, -13.398], [-1.709, 5.161, -13.383], [-6.697, 6.053, -13.273], [-0.389, 6.45, -12.625], [-8.205, 5.736, -12.234], [-4.368, 3.568, -12.261], [1.974, 5.418, -12.134], [-4.899, 7.924, -12.123], [-5.342, 5.849, -11.964], [-2.764, 4.848, -11.897], [0.046, 3.012, -11.725], [-4.776, 3.308, -10.363], [-8.13, 5.219, -10.311], [1.478, 3.16, -10.312], [-4.861, 8.441, -10.288], [-1.438, 3.05, -10.255], [1.588, 5.147, -10.173], [-1.72, 5.007, -10.123], [-4.884, 5.292, -10.094], [-3.199, 2.542, -9.437], [-0.072, 5.79, -9.392], [-3.155, 7.865, -9.406], [-6.545, 7.828, -9.391], [-6.572, 5.852, -9.309], [-0.013, 0.503, -9.303], [-3.234, 5.892, -9.28], [0.034, 2.449, -9.092], [-3.226, 3.211, -7.56], [-3.226, 8.461, -7.532], [-6.487, 8.408, -7.509], [-0.01, 5.228, -7.451], [-6.506, 5.213, -7.43], [-3.243, 5.197, -7.413], [-6.481, 10.371, -7.395], [0.013, 3.251, -7.368], [1.612, 5.852, -6.55], [-4.87, 5.836, -6.539], [-1.62, 5.856, -6.538], [-8.118, 5.835, -6.514], [-1.612, 7.841, -6.565], [-4.836, 7.818, -6.569], [-1.655, 2.606, -6.512], [-8.066, 7.808, -6.482], [-1.618, 5.236, -4.652], [-1.625, 3.254, -4.672], [1.617, 5.238, -4.654], [1.625, 3.26, -4.658], [-4.859, 5.225, -4.65], [-4.856, 3.242, -4.702], [-8.097, 5.207, -4.632], [-4.856, 8.456, -4.705], [-3.239, 2.62, -3.74], [0.0, 5.866, -3.74], [0.0, 2.62, -3.74], [0.0, 0.64, -3.74], [-3.239, 7.846, -3.74], [-3.239, 5.866, -3.74], [-6.478, 7.846, -3.74], [-6.478, 5.866, -3.74], [0.0, 5.233, -1.87], [0.0, 3.253, -1.87], [0.0, 0.008, -1.87], [-6.478, 8.479, -1.87], [-3.239, 5.233, -1.87], [-3.239, 3.253, -1.87], [-6.478, 5.233, -1.87], [-3.239, 8.479, -1.87], [-1.619, 2.62, -0.935], [1.619, 5.866, -0.935], [1.619, 2.62, -0.935], [-8.097, 5.866, -0.935], [-4.858, 2.62, -0.935], [-1.619, 5.866, -0.935], [-4.858, 7.846, -0.935], [-4.858, 5.866, -0.935], [1.619, 5.233, 0.935], [1.619, 3.253, 0.935], [-8.097, 5.233, 0.935], [-4.858, 8.479, 0.935], [-1.619, 5.233, 0.935], [-1.619, 3.253, 0.935], [-4.858, 5.233, 0.935], [-4.858, 3.253, 0.935], [0.0, 2.62, 1.87], [0.0, 0.64, 1.87], [-6.478, 7.846, 1.87], [-6.478, 5.866, 1.87], [-3.239, 2.62, 1.87], [0.0, 5.866, 1.87], [-3.239, 7.846, 1.87], [-3.239, 5.866, 1.87], [0.0, 0.008, 3.74], [-6.478, 8.479, 3.74], [-6.478, 5.233, 3.74], [-3.239, 8.479, 3.74], [0.0, 5.233, 3.74], [0.0, 3.253, 3.74], [-3.239, 5.233, 3.74], [-3.239, 3.253, 3.74], [1.623, 2.608, 4.659], [-8.093, 5.853, 4.704], [-4.87, 7.83, 4.644], [-4.854, 5.849, 4.716], [-1.601, 2.6, 4.607], [1.627, 5.852, 4.7], [-4.874, 2.614, 4.6], [-1.622, 5.863, 4.69], [1.721, 5.133, 6.519], [-8.043, 5.207, 6.545], [-1.72, 5.211, 6.532], [-4.955, 8.455, 6.518], [-4.865, 3.284, 6.49], [1.593, 3.18, 6.56], [-1.602, 3.236, 6.519], [-4.812, 5.28, 6.605], [-3.255, 2.49, 7.052], [0.018, 5.825, 7.337], [-3.286, 7.917, 7.36], [0.037, 0.617, 7.535], [-0.007, 2.573, 7.491], [-3.212, 5.89, 7.582], [-6.504, 7.738, 7.544], [-6.452, 5.755, 7.617], [-0.048, 5.234, 9.126], [-6.109, 10.276, 9.258], [-6.798, 8.54, 9.264], [-3.295, 8.282, 9.255], [-0.451, 3.278, 9.302], [-6.241, 4.906, 9.424], [-3.186, 6.414, 9.57], [-2.298, 1.295, 10.265], [-7.909, 5.789, 10.373], [-1.629, 5.414, 10.401], [-4.744, 5.63, 10.493], [-1.685, 3.282, 10.757], [-3.646, 3.214, 10.837], [-6.936, 7.719, 10.945], [1.857, 5.228, 11.458], [-0.549, 6.585, 11.936], [-4.306, 4.644, 12.114], [-8.599, 5.682, 12.199], [-4.767, 7.739, 12.414], [0.441, 3.525, 12.425], [-1.144, 1.873, 12.965], [-6.843, 8.968, 13.045], [-2.456, 8.015, 13.124], [-1.927, 4.832, 13.188], [-6.323, 5.955, 13.202], [0.561, 5.423, 13.984], [-3.879, 6.164, 14.079], [-3.249, 2.9, 13.938], [-4.567, 9.469, 14.103], [-8.43, 7.206, 14.123], [-1.502, 6.529, 15.016], [-0.224, 0.271, 15.002], [-0.831, 3.378, 14.952], [-5.971, 7.566, 15.013], [-5.365, 4.398, 15.008], [-2.912, 4.614, 15.882], [-3.579, 7.869, 15.989], [1.603, 3.722, 15.872], [-7.487, 5.804, 16.024], [-2.338, 1.65, 16.029], [-0.497, 4.953, 16.851], [-4.436, 2.967, 17.02], [-5.696, 9.206, 16.886], [-5.008, 6.015, 16.895], [0.116, 1.953, 16.921], [-6.499, 4.289, 17.908], [-7.158, 7.437, 17.871], [-1.985, 3.245, 17.916], [1.906, 5.306, 17.841], [-2.613, 6.307, 17.867], [-4.109, 4.614, 18.935], [-4.727, 7.712, 18.805], [0.392, 3.59, 18.896], [-8.585, 5.62, 18.785], [-0.16, 6.561, 18.799], [-1.694, 4.906, 19.943], [-2.23, 7.919, 19.712], [-6.846, 9.09, 19.736], [-6.232, 5.957, 19.886], [-0.984, 1.644, 19.733]]}, "structure_relaxed_in_r2scan": {"lattice_angstrom": [[3.239, 5.226, 0.0], [-9.716, 5.226, 0.0], [-2.127, -2.189, 37.099]], "species": ["Ta", "Ta", "Ta", "Ta", "Ta", "Ni", "Ni", "Ni", "Ni", "Ni", "Ni", "Ni", "Ni", "Ni", "Ni", "Zn", "Ta", "Ta", "Ta", "Ta", "O", "O", "Zn", "O", "Zn", "O", "O", "Zn", "O", "Zn", "O", "O", "O", "Zn", "Zn", "Zn", "Zn", "O", "Zn", "Zn", "O", "O", "O", "Zn", "O", "O", "O", "Zn", "Zn", "Zn", "Zn", "O", "O", "O", "O", "O", "Zn", "Zn", "Zn", "Zn", "Zn", "O", "Zn", "O", "Zn", "O", "Zn", "O", "Zn", "O", "Zn", "O", "Zn", "O", "Zn", "O", "Zn", "O", "Zn", "O", "Zn", "O", "Zn", "O", "Zn", "O", "Zn", "O", "Zn", "O", "Zn", "O", "Zn", "O", "Zn", "O", "Zn", "O", "Zn", "O", "Zn", "O", "Zn", "O", "Zn", "O", "Zn", "O", "Zn", "O", "Zn", "O", "Zn", "O", "Zn", "O", "Zn", "O", "Zn", "O", "Zn", "O", "Zn", "O", "Zn", "Zn", "Zn", "O", "O", "O", "O", "Zn", "Zn", "O", "Zn", "O", "Zn", "O", "Zn", "O", "Zn", "Zn", "O", "O", "O", "Zn", "Zn", "O", "O", "O", "O", "Ta", "O", "Zn", "Zn", "Ta", "Ta", "Ta", "Zn", "Zn", "Ni", "Ni", "Ni", "Ni", "Ni", "Ni", "Ni", "Ni", "Ni", "Ni", "Ta", "Ta", "Ta", "Ta", "Ta", "Ni", "Ni", "Ni", "Ni", "Ni", "Ni", "Ni", "Ni", "Ni", "Ni", "Ta", "Ta", "Ta", "Ta", "Ta", "Ni", "Ni", "Ni", "Ni", "Ni", "Ni", "Ni", "Ni", "Ni", "Ni"], "cartesian_positions_angstrom": [[-6.224, 9.437, -16.386], [-4.954, 3.218, -16.344], [-0.986, 5.233, -16.336], [-5.536, 6.352, -16.304], [-0.399, 2.104, -16.302], [-7.104, 4.701, -15.446], [-3.002, 6.396, -15.394], [-7.695, 7.561, -15.325], [-2.424, 3.512, -15.283], [1.328, 5.267, -15.324], [-4.584, 4.752, -14.523], [-9.241, 5.828, -14.497], [-5.422, 8.132, -14.393], [-0.968, 7.368, -14.314], [-0.094, 3.374, -14.092], [-3.115, 8.312, -13.829], [-1.905, 1.593, -13.504], [2.265, 3.921, -13.419], [-1.709, 5.132, -13.421], [-6.718, 6.055, -13.276], [-0.415, 6.411, -12.608], [-8.133, 5.82, -12.119], [-4.376, 3.684, -12.297], [2.018, 5.457, -12.174], [-4.923, 7.943, -12.103], [-5.331, 5.863, -11.967], [-2.726, 4.872, -11.884], [0.029, 2.977, -11.748], [-4.772, 3.349, -10.363], [-8.11, 5.208, -10.281], [1.476, 3.2, -10.304], [-4.857, 8.438, -10.244], [-1.425, 3.059, -10.234], [1.6, 5.186, -10.24], [-1.697, 5.032, -10.181], [-4.872, 5.336, -10.116], [-3.194, 2.564, -9.478], [-0.062, 5.809, -9.406], [-3.132, 7.877, -9.42], [-6.56, 7.844, -9.403], [-6.555, 5.871, -9.276], [-0.014, 0.514, -9.292], [-3.214, 5.906, -9.274], [0.051, 2.465, -9.098], [-3.226, 3.212, -7.555], [-3.22, 8.466, -7.515], [-6.489, 8.412, -7.489], [-0.005, 5.238, -7.492], [-6.499, 5.215, -7.432], [-3.237, 5.199, -7.44], [-6.483, 10.374, -7.412], [0.018, 3.261, -7.351], [1.609, 5.859, -6.548], [-4.859, 5.839, -6.531], [-1.612, 5.855, -6.539], [-8.119, 5.836, -6.506], [-1.606, 7.839, -6.574], [-4.832, 7.817, -6.582], [-1.653, 2.614, -6.527], [-8.067, 7.809, -6.483], [-1.617, 5.235, -4.669], [-1.626, 3.253, -4.665], [1.616, 5.24, -4.671], [1.625, 3.263, -4.644], [-4.858, 5.223, -4.662], [-4.856, 3.24, -4.693], [-8.097, 5.203, -4.643], [-4.856, 8.454, -4.696], [-3.239, 2.62, -3.74], [0.0, 5.866, -3.74], [0.0, 2.62, -3.74], [0.0, 0.64, -3.74], [-3.239, 7.846, -3.74], [-3.239, 5.866, -3.74], [-6.478, 7.846, -3.74], [-6.478, 5.866, -3.74], [0.0, 5.233, -1.87], [0.0, 3.253, -1.87], [0.0, 0.008, -1.87], [-6.478, 8.479, -1.87], [-3.239, 5.233, -1.87], [-3.239, 3.253, -1.87], [-6.478, 5.233, -1.87], [-3.239, 8.479, -1.87], [-1.619, 2.62, -0.935], [1.619, 5.866, -0.935], [1.619, 2.62, -0.935], [-8.097, 5.866, -0.935], [-4.858, 2.62, -0.935], [-1.619, 5.866, -0.935], [-4.858, 7.846, -0.935], [-4.858, 5.866, -0.935], [1.619, 5.233, 0.935], [1.619, 3.253, 0.935], [-8.097, 5.233, 0.935], [-4.858, 8.479, 0.935], [-1.619, 5.233, 0.935], [-1.619, 3.253, 0.935], [-4.858, 5.233, 0.935], [-4.858, 3.253, 0.935], [0.0, 2.62, 1.87], [0.0, 0.64, 1.87], [-6.478, 7.846, 1.87], [-6.478, 5.866, 1.87], [-3.239, 2.62, 1.87], [0.0, 5.866, 1.87], [-3.239, 7.846, 1.87], [-3.239, 5.866, 1.87], [0.0, 0.008, 3.74], [-6.478, 8.479, 3.74], [-6.478, 5.233, 3.74], [-3.239, 8.479, 3.74], [0.0, 5.233, 3.74], [0.0, 3.253, 3.74], [-3.239, 5.233, 3.74], [-3.239, 3.253, 3.74], [1.622, 2.604, 4.679], [-8.094, 5.848, 4.699], [-4.87, 7.827, 4.65], [-4.855, 5.849, 4.696], [-1.6, 2.602, 4.637], [1.628, 5.849, 4.696], [-4.87, 2.613, 4.618], [-1.622, 5.861, 4.676], [1.722, 5.132, 6.544], [-8.07, 5.211, 6.576], [-1.706, 5.21, 6.542], [-4.949, 8.46, 6.497], [-4.838, 3.282, 6.482], [1.58, 3.18, 6.557], [-1.603, 3.236, 6.526], [-4.814, 5.276, 6.606], [-3.244, 2.497, 7.128], [0.019, 5.827, 7.341], [-3.279, 7.925, 7.349], [0.028, 0.612, 7.565], [-0.004, 2.572, 7.547], [-3.216, 5.9, 7.55], [-6.494, 7.73, 7.54], [-6.454, 5.748, 7.585], [-0.055, 5.216, 9.143], [-6.25, 10.338, 9.382], [-6.753, 8.529, 9.228], [-3.22, 8.287, 9.224], [-0.48, 3.285, 9.318], [-6.282, 4.922, 9.44], [-3.205, 6.424, 9.58], [-2.372, 1.31, 10.261], [-7.887, 5.814, 10.362], [-1.641, 5.443, 10.381], [-4.77, 5.65, 10.487], [-1.719, 3.284, 10.796], [-3.664, 3.225, 10.813], [-6.961, 7.76, 10.924], [1.858, 5.324, 11.518], [-0.604, 6.575, 11.908], [-4.296, 4.658, 12.092], [-8.59, 5.735, 12.179], [-4.725, 7.728, 12.402], [0.5, 3.552, 12.447], [-1.163, 1.99, 12.951], [-6.788, 8.948, 12.993], [-2.438, 8.05, 13.142], [-1.871, 4.759, 13.137], [-6.331, 6.01, 13.21], [0.564, 5.453, 13.957], [-3.841, 6.139, 14.024], [-3.271, 2.929, 13.983], [-4.554, 9.493, 14.047], [-8.432, 7.245, 14.148], [-1.486, 6.531, 15.007], [-0.219, 0.269, 14.983], [-0.813, 3.41, 14.991], [-5.958, 7.598, 15.01], [-5.349, 4.442, 15.004], [-2.912, 4.656, 15.905], [-3.57, 7.869, 15.929], [1.591, 3.734, 15.904], [-7.457, 5.8, 15.968], [-2.293, 1.627, 15.994], [-0.524, 5.014, 16.898], [-4.424, 2.945, 16.953], [-5.706, 9.231, 16.893], [-5.042, 6.074, 16.938], [0.124, 1.921, 16.916], [-6.514, 4.275, 17.886], [-7.172, 7.431, 17.865], [-1.999, 3.239, 17.903], [1.881, 5.308, 17.85], [-2.646, 6.338, 17.879], [-4.114, 4.57, 18.9], [-4.78, 7.772, 18.854], [0.364, 3.572, 18.897], [-8.604, 5.615, 18.801], [-0.216, 6.629, 18.849], [-1.711, 4.879, 19.902], [-2.313, 7.95, 19.777], [-6.895, 9.105, 19.74], [-6.217, 5.913, 19.827], [-1.014, 1.645, 19.733]]}}], "notes_on_the_results": {"notes": ["in cells 1 and 2 one or more of the contact's atoms have at least four O neighbours, as in their oxide, which the mixed layer's thickness can miss; the barrier is that of this reacted interface", "at electron barriers under 0.37 eV the Fermi level is inside r²SCAN's own conduction band, whose electrons may hold the barrier up", "in all of its cells the two crystals have mixed, so the interface isn't abrupt: the barrier there is that of the mixed layer found, and not of the contact's own crystal and face, and the interface energy includes the heat of that reaction, as far as this thin cell and short search let it go", "the search could add or remove atoms at the chemical potentials given, as if from a reservoir, and the interface energy includes what that gained; had the two crystals been their only source, with pure elements left over, the same cells would give 1.34 J/m², or less if those elements reacted in turn"]}, "run_times": ["structure search with the learned potential PET-MAD, 2 runs (200 to 213 atoms): 598 to 749 s each on 16 vCPUs (AMD EPYC, Intel Xeon).", "r²SCAN relaxation in our DFT code, 2 runs (200 to 213 atoms): 996 to 2,098 s each on 16 vCPUs (Intel Xeon).", "r²SCAN single point in our DFT code (213 atoms): 1,233 s on 60 vCPUs (Intel Xeon).", "r²SCAN single point in our DFT code (200 atoms): 250 s on 16 vCPUs (Intel Xeon)."]}